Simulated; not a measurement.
{"formula": "CaAgBi", "space_group": "P6_3mc", "property": "spin–orbit splittings at the band edges", "method": {"name": "r²SCAN with spin–orbit coupling", "program": "dft", "known_error": "In our tests on 11 semiconductors with no atom heavier than tellurium, r²SCAN's split-off energies were typically 5% under the measured ones (in Carrier and Wei, arXiv:cond-mat/0403409), while its gaps are usually too narrow, and its spin splittings have had only one test against measurement (Sakano et al., arXiv:1205.3005)."}, "notes": ["The bands, and so the gap, were made self-consistent with spin–orbit coupling, with no atom moved."], "caution": "The crystal's structure or ground state is in some doubt; see the notes after the results.", "structure": {"cell": {"a": 4.826, "c": 7.762}, "sites": [["Ca", "2a", 0, 0, 0], ["Ag", "2b", "1/3", "2/3", 0.1833], ["Bi", "2b", "1/3", "2/3", 0.7842]], "relaxed_in": "r²SCAN+rVV10", "starting_structure": "a calculated one from the Materials Project"}, "values": {"r²SCAN_gap_without_the_coupling_eV": 0.1, "r²SCAN_gap_with_the_coupling_eV": 0.0}, "ground_state": {"method": "r²SCAN+rVV10", "program": "dft", "energy_above_hull_meV_per_atom": 0, "magnetic_order": "none"}, "notes_on_the_results": {"notes": ["With the coupling any gap is under 0.05 eV in this functional, so there are no band edges to tell of.", "The remaining notes are on the crystal's structure and ground state.", "In r²SCAN+rVV10, a gap as narrow as this crystal's is often half the real one, or less."]}, "run_times": {"this_property": ["r²SCAN single point, 2 runs (6 atoms): 4 s (75 k-points) and 15 s (320 k-points) on 4 vCPUs.", "r²SCAN single point with band energies, 5 runs (6 atoms, 196 k-points): from 4 s (bands at 3 k-points) to 26 s (bands at 88 k-points) on 4 vCPUs, summing to 55 s.", "r²SCAN+SOC single point with band energies (6 atoms, 144 k-points, with a search for the band edges): 1.8 min on 16 vCPUs (AMD EPYC).", "Together these used 34 vCPU-minutes."]}}